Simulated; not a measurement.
{"material": "amorphous SiO₂/largely crystalline HfO₂ with an oxide layer of 75% Lu and 25% Sr", "family": "dipole layers between amorphous silica and largely crystalline hafnia", "design": {"dopant": "Lu", "codopant": "Sr", "share": 25}, "added_cations_1e14_per_cm2": {"Lu": 5.44, "Sr": 1.81}, "method": "Learned potentials made this structure. NEP89 quenched the two films, and PET-MAD relaxed them, and then, with every mass set to 25 u, melted the middle of the stack at 5000 K, held it at 3200 K for 4.5 ps, cooled it to 1400 K in 9 ps and then to 100 K, and relaxed it. r²SCAN at 500 eV (PAW, Γ point, dipole correction) then relaxed it for up to 12 steps, towards 0.12 eV/Å. Atoms tagged 0 stayed where the potentials put them, and those tagged 2 moved as one body. The undoped stacks' and crystalline oxides' values were calculated beforehand in the DFT code, with the same PAW files. A threshold shift is the vacuum step of a blank, which is the same stack with a layer of HfO₂, less this stack's.", "check_against_measurements": "This method missed its check: for six elements, differences between mean shifts were 0.32 V off, where 0.25 was allowed and predicting no change gives 0.44. That supports a large change's direction, and not its size. The other quantities are unchecked. No measured shift was compared for Lu. Measured with Sr alone, in other stacks: the most negative of five caps of unknown dose (Kirsch et al., Applied Physics Letters, 2008), whose shifts were 0.25 to 0.6 V in size (Sivasubramani et al., VLSI Symposium 2007).", "limits": "There is no silicon channel, gate metal or fixed charge, and the layer was put at the interface by hand. The potentials have no explicit long-range electrostatics. PET-MAD's energies favour large dipoles more than r²SCAN's do, so it probably exaggerates differences between layers. The slab's free faces can set its gap. The melt's height is fixed by an assumed volume for each oxide, which the added thickness mostly repeats.", "note": "This is one small glass. Its step scatters from glass to glass by 0.6 to 1.2 V, depending on the layer, so only the mean of many is a prediction. A state's shares are as the DFT code divides it among the atoms, and another division would give other shares.", "zero_of_the_shifts": "The blank only adds HfO₂ to HfO₂, which should shift nothing, yet its vacuum step lies 0.26 ± 0.05 V from that of the stack with no layer, for an unknown cause. So the zero of these shifts is unsure by about that much, and those from the blank were mostly more negative than the measured ones.", "threshold_shift_of_all_cells_V": {"mean": -0.418, "standard_error": 0.079, "cells": 126, "mean_from_the_stack_with_no_layer": -0.154}, "r2SCAN": {"vacuum_step_hafnia_less_silica_eV": -0.639, "slab_gap_eV": 4.16, "highest_filled_state_shares": {"Si": 0.0, "O": 0.95, "Hf": 0.05, "Lu": 0.0, "Sr": 0.0}, "lowest_empty_state_shares": {"Si": 0.0, "O": 0.39, "Hf": 0.56, "Lu": 0.03, "Sr": 0.02}, "threshold_shift_V": -0.889, "largest_force_left_eV_per_angstrom": 0.047, "dopants": {"Lu": {"effective_coordination_number": 5.86, "oxygen_bond_angstrom": 2.242, "share_of_its_oxygens_on_Si": 0.5, "share_of_its_oxygens_on_Hf": 0.65}, "Sr": {"effective_coordination_number": 7.31, "oxygen_bond_angstrom": 2.606, "share_of_its_oxygens_on_Si": 0.24, "share_of_its_oxygens_on_Hf": 0.88}}, "Si_O_Si_bridges": 41, "oxygens_on_one_Si": 14, "O_O_bonds": 0}, "structure_from_the_learned_potentials": {"cell_angstrom": [10.5, 10.5, 29.0], "elements": "Si O O O O O O O O O Si O Si O O Si Si Si O O O O Si O O O O O Si O O Si O O O Si Si O O O O O O O O Si O Si O O Si Si Si O Si Si Si Si O O Si O O Si O O O Si O O Si O O O Hf Hf Hf O O Hf Hf O O O O Hf O O O Hf O O Hf O O O Hf O O Hf Hf Hf O Hf O O O O Hf O Hf O O O Hf Hf O O O O Hf O Hf O Hf O O O O Hf O O O O O O O Hf O O O O Hf Hf O Lu O O O O Lu O Lu O Sr Sr Lu O O Lu O Lu O", "tags": "1011111110001011000010010010010011111100010010001011111110001100110001112112111111112222111212121212212112212222211121222121221212221121112112221111111111111111111", "positions_angstrom": [[6.722, 3.869, 12.355], [1.604, 3.578, 8.627], [8.91, 1.846, 9.416], [0.136, 2.914, 10.957], [7.284, 5.165, 13.281], [8.497, 9.917, 10.099], [7.3, 9.614, 12.427], [5.25, 4.286, 11.715], [0.653, 7.649, 10.431], [5.848, 6.997, 8.989], [1.526, 3.075, 7.094], [8.261, 9.441, 5.362], [9.051, 2.5, 10.874], [1.726, 1.472, 7.028], [9.324, 0.388, 14.829], [9.859, 4.184, 15.296], [8.939, 3.014, 6.008], [4.393, 4.19, 7.036], [9.164, 0.213, 7.485], [5.529, 4.785, 5.977], [8.281, 6.997, 14.733], [5.599, 0.946, 6.191], [9.341, 0.075, 5.868], [9.984, 9.711, 12.535], [7.541, 5.536, 7.547], [2.897, 3.779, 6.43], [3.391, 3.012, 13.197], [0.413, 10.182, 5.606], [8.28, 0.438, 8.806], [3.367, 6.794, 10.347], [4.138, 5.215, 8.268], [7.196, 8.347, 5.995], [0.136, 5.236, 10.107], [9.878, 5.086, 13.981], [2.293, 8.163, 12.437], [0.036, 10.142, 14.04], [2.218, 7.926, 10.879], [6.539, 2.603, 13.301], [1.435, 9.415, 7.846], [3.192, 10.084, 5.958], [8.231, 4.339, 5.305], [8.706, 1.319, 11.958], [5.116, 2.912, 7.731], [6.744, 0.899, 8.521], [8.574, 6.84, 9.61], [7.1, 5.345, 5.987], [7.702, 2.66, 7.032], [7.386, 6.855, 8.49], [2.744, 9.28, 10.104], [7.171, 6.848, 5.307], [1.136, 3.956, 10.159], [4.239, 6.661, 8.952], [6.181, 9.104, 13.496], [7.936, 3.657, 11.239], [3.026, 9.212, 8.525], [8.68, 6.082, 13.461], [8.647, 10.205, 11.72], [1.708, 10.411, 6.59], [7.702, 8.119, 7.524], [9.097, 1.572, 5.217], [3.66, 4.261, 12.185], [2.522, 4.16, 11.001], [4.488, 10.1, 8.187], [6.295, 1.896, 7.329], [9.257, 6.651, 12.063], [0.412, 8.8, 14.927], [5.653, 8.899, 6.012], [4.717, 10.113, 6.578], [10.487, 3.394, 6.519], [6.411, 3.54, 17.577], [9.898, 6.608, 10.545], [3.485, 7.743, 7.997], [4.679, 5.897, 23.783], [0.769, 5.752, 19.987], [9.79, 5.847, 18.561], [6.118, 9.4, 22.256], [8.427, 3.002, 17.429], [4.297, 3.451, 19.311], [8.548, 7.306, 18.736], [7.023, 0.422, 19.108], [3.852, 6.294, 17.31], [3.26, 6.057, 19.364], [6.506, 2.174, 20.061], [8.442, 4.339, 19.023], [2.238, 5.899, 23.732], [0.868, 2.399, 22.251], [9.93, 9.399, 23.783], [5.003, 0.65, 21.965], [6.129, 5.936, 20.209], [5.215, 9.812, 16.423], [1.239, 9.508, 20.016], [10.252, 7.649, 21.968], [1.722, 8.619, 16.474], [5.004, 7.648, 21.97], [5.824, 7.516, 13.489], [10.254, 4.15, 21.967], [1.883, 7.555, 19.57], [2.238, 2.4, 23.724], [8.999, 0.259, 19.272], [8.784, 4.148, 23.36], [6.121, 2.399, 22.261], [6.332, 4.082, 19.502], [9.93, 5.899, 23.783], [6.674, 7.61, 19.211], [3.129, 8.306, 18.133], [5.003, 4.148, 21.969], [2.279, 0.647, 21.769], [5.28, 1.17, 15.496], [0.869, 5.9, 22.257], [2.238, 9.403, 23.73], [3.531, 4.147, 23.357], [7.488, 2.402, 23.739], [7.531, 4.145, 21.776], [5.111, 0.612, 18.065], [2.436, 4.075, 19.463], [1.26, 1.542, 16.317], [7.531, 0.654, 21.776], [1.052, 2.516, 20.102], [7.53, 7.649, 21.775], [4.678, 9.398, 23.78], [3.532, 0.647, 23.354], [6.717, 9.12, 17.735], [6.118, 5.898, 22.259], [0.725, 3.363, 15.313], [3.532, 7.647, 23.358], [7.488, 9.402, 23.73], [6.06, 9.387, 20.128], [2.281, 4.151, 21.77], [4.846, 7.807, 15.903], [8.783, 7.648, 23.359], [9.932, 2.398, 23.78], [10.252, 0.648, 21.965], [0.64, 7.379, 17.928], [2.465, 6.816, 15.722], [4.679, 2.396, 23.783], [2.994, 2.347, 15.676], [0.63, 10.226, 17.27], [0.385, 0.794, 19.146], [7.488, 5.9, 23.732], [7.652, 1.188, 17.168], [10.287, 2.205, 17.639], [2.281, 7.649, 21.774], [0.868, 9.399, 22.255], [8.784, 0.648, 23.359], [6.778, 9.616, 14.966], [4.435, 2.508, 17.233], [8.53, 3.218, 15.401], [3.165, 9.887, 15.823], [1.333, 0.645, 14.257], [4.705, 9.776, 13.369], [6.28, 6.329, 15.304], [9.667, 4.95, 16.747], [2.704, 4.391, 14.988], [2.547, 4.507, 17.478], [8.846, 9.105, 16.521], [3.612, 0.107, 19.805], [3.628, 7.602, 13.872], [3.379, 5.53, 13.201], [4.602, 4.984, 15.844], [7.372, 1.384, 14.776], [2.351, 1.519, 18.075], [3.569, 1.029, 14.035], [5.858, 6.434, 17.754]]}, "structure_after_r2SCAN": {"cell_angstrom": [10.5, 10.5, 29.0], "elements": "Si O O O O O O O O O Si O Si O O Si Si Si O O O O Si O O O O O Si O O Si O O O Si Si O O O O O O O O Si O Si O O Si Si Si O Si Si Si Si O O Si O O Si O O O Si O O Si O O O Hf Hf Hf O O Hf Hf O O O O Hf O O O Hf O O Hf O O O Hf O O Hf Hf Hf O Hf O O O O Hf O Hf O O O Hf Hf O O O O Hf O Hf O Hf O O O O Hf O O O O O O O Hf O O O O Hf Hf O Lu O O O O Lu O Lu O Sr Sr Lu O O Lu O Lu O", "tags": "1011111110001011000010010010010011111100010010001011111110001100110001112112111111112222111212121212212112212222211121222121221212221121112112221111111111111111111", "positions_angstrom": [[6.784, 3.563, 12.193], [1.604, 3.578, 8.627], [8.997, 1.783, 9.392], [0.273, 2.763, 10.959], [7.33, 4.797, 13.192], [8.539, 9.819, 9.971], [7.463, 9.438, 12.279], [5.378, 4.009, 11.448], [0.665, 7.53, 10.365], [5.848, 6.997, 8.989], [1.526, 3.075, 7.094], [8.261, 9.441, 5.362], [9.201, 2.348, 10.87], [1.726, 1.472, 7.028], [9.467, -0.063, 14.578], [9.947, 3.672, 14.876], [8.939, 3.014, 6.008], [4.393, 4.19, 7.036], [9.164, 0.213, 7.485], [5.529, 4.785, 5.977], [8.395, 6.54, 14.68], [5.599, 0.946, 6.191], [9.341, 0.075, 5.868], [10.159, 9.425, 12.246], [7.541, 5.536, 7.547], [2.897, 3.779, 6.43], [3.503, 2.648, 12.856], [0.413, 10.182, 5.606], [8.28, 0.438, 8.806], [3.397, 6.775, 10.339], [4.138, 5.215, 8.268], [7.196, 8.347, 5.995], [0.119, 5.108, 10.139], [9.943, 4.661, 13.618], [2.293, 8.032, 12.412], [0.193, 9.732, 13.789], [2.203, 7.861, 10.849], [6.546, 2.233, 13.019], [1.435, 9.415, 7.846], [3.192, 10.084, 5.958], [8.231, 4.339, 5.305], [8.882, 1.115, 11.912], [5.116, 2.912, 7.731], [6.744, 0.899, 8.521], [8.594, 6.796, 9.577], [7.1, 5.345, 5.987], [7.702, 2.66, 7.032], [7.386, 6.855, 8.49], [2.712, 9.239, 10.097], [7.171, 6.848, 5.307], [1.174, 3.878, 10.157], [4.247, 6.658, 8.94], [6.352, 8.686, 13.215], [8.074, 3.478, 11.17], [3.022, 9.204, 8.522], [8.731, 5.733, 13.328], [8.806, 10.012, 11.57], [1.708, 10.411, 6.59], [7.702, 8.119, 7.524], [9.097, 1.572, 5.217], [3.81, 3.959, 11.964], [2.612, 4.075, 10.862], [4.488, 10.1, 8.187], [6.295, 1.896, 7.329], [9.229, 6.51, 12.007], [0.504, 8.362, 14.639], [5.653, 8.899, 6.012], [4.717, 10.113, 6.578], [10.487, 3.394, 6.519], [6.602, 3.14, 17.131], [9.902, 6.504, 10.511], [3.486, 7.74, 7.991], [4.671, 5.342, 23.34], [0.779, 5.238, 19.571], [9.886, 5.348, 18.113], [6.11, 8.845, 21.813], [8.549, 2.508, 17.012], [4.44, 3.109, 18.76], [8.624, 6.776, 18.353], [7.044, -0.089, 18.718], [3.918, 5.805, 17.023], [3.284, 5.519, 18.973], [6.507, 1.663, 19.629], [8.589, 3.814, 18.629], [2.23, 5.344, 23.289], [0.86, 1.844, 21.808], [9.922, 8.844, 23.34], [4.995, 0.095, 21.522], [6.182, 5.417, 19.79], [5.333, 9.34, 16.055], [1.235, 8.954, 19.622], [10.244, 7.094, 21.525], [1.856, 8.138, 16.119], [4.996, 7.093, 21.526], [6.047, 7.109, 13.157], [10.246, 3.595, 21.524], [1.917, 7.001, 19.183], [2.23, 1.844, 23.281], [9.018, -0.409, 18.825], [8.776, 3.592, 22.917], [6.113, 1.844, 21.818], [6.481, 3.594, 19.086], [9.922, 5.343, 23.34], [6.773, 7.114, 18.865], [3.208, 7.808, 17.802], [4.996, 3.593, 21.526], [2.271, 0.092, 21.326], [5.413, 0.705, 15.098], [0.861, 5.345, 21.814], [2.23, 8.848, 23.286], [3.523, 3.592, 22.914], [7.481, 1.847, 23.296], [7.524, 3.589, 21.333], [5.172, 0.129, 17.668], [2.483, 3.402, 18.923], [1.427, 1.157, 16.026], [7.523, 0.099, 21.333], [1.002, 1.938, 19.711], [7.522, 7.094, 21.332], [4.671, 8.843, 23.337], [3.524, 0.092, 22.911], [6.799, 8.62, 17.384], [6.11, 5.343, 21.816], [0.824, 2.874, 14.892], [3.525, 7.092, 22.915], [7.48, 8.847, 23.286], [6.047, 8.874, 19.715], [2.273, 3.595, 21.327], [4.945, 7.335, 15.559], [8.775, 7.093, 22.916], [9.924, 1.842, 23.337], [10.244, 0.093, 21.522], [0.697, 6.916, 17.499], [2.595, 6.363, 15.376], [4.671, 1.841, 23.34], [3.137, 1.94, 15.306], [0.926, 9.827, 16.996], [0.345, 0.214, 18.813], [7.481, 5.345, 23.288], [7.708, 0.718, 16.817], [10.376, 1.664, 17.292], [2.273, 7.093, 21.331], [0.86, 8.844, 21.812], [8.776, 0.093, 22.916], [6.923, 9.138, 14.698], [4.678, 2.081, 16.769], [8.655, 2.676, 14.965], [3.308, 9.404, 15.458], [1.481, 0.228, 13.995], [4.875, 9.348, 13.053], [6.369, 5.826, 15.131], [9.738, 4.403, 16.329], [2.761, 4.018, 14.715], [2.416, 4.137, 17.046], [8.972, 8.631, 16.264], [3.612, -0.406, 19.337], [3.819, 7.252, 13.579], [3.591, 5.194, 13.011], [4.672, 4.436, 15.629], [7.497, 0.883, 14.351], [2.563, 1.419, 17.777], [3.701, 0.629, 13.675], [5.946, 5.966, 17.395]]}, "run_times": ["melt and quench of 2 cells with the learned potential PET-MAD, 64 runs (163 atoms): 2,035 to 5,457 s each on 4 vCPUs (AMD EPYC, Intel Xeon).", "r²SCAN relaxation, 127 runs (163 atoms): 138 to 1,285 s each on 16 vCPUs (AMD EPYC, Intel Xeon).", "HSE06 single point, 4 runs (163 atoms): 678 to 1,212 s each on 16 vCPUs (Intel Xeon)."]}